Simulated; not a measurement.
{"formula": "V5Al8", "space_group": "Fmm2", "property": "orbital make-up of the electronic states", "method": {"name": "r²SCAN, with Löwdin's projections of the states", "program": "our DFT code", "known_error": "In our tests on 61 crystals, our DFT code and VASP agreed within 0.05 eV on a centre and 1 point on a share nine times in ten, but another choice of orbitals often changes a share by 10 to 60% of itself, and typically moves a centre by 0.1 eV, or by 0.3 for an early metal's d and 0.7 for a metal's p."}, "notes": ["Our DFT code projects the states on free atoms' orbitals, made orthogonal by Löwdin's method, and our own script averages over energy, so counts and shares are approximate.", "A shell's centre is the mean energy of the middle 80% of its filled states, over all its element's atoms, and its marks are the means around their 10% and 90% points. Its count includes its share of the bonds, so a formally empty shell has one too.", "Energies are from the Fermi level, and states are counted down to −17 eV. A shell may have gaps between its marks, so its centre is a mean and needn't be a level. Weight in a distant band can pull a mark far out, and the centre too.", "Densities of states are of both spins, and are converged to about 5%, except beside narrow peaks and in dips. Those at the Fermi level are averaged over about 0.1 eV, so beside a steep edge they take in its tail.", "The rest of the states lies in shells that aren't named, such as most elements' outer s, or in no orbital, as between the atoms. Most metals' empty p shells aren't projected on, so their neighbours' counts and shares take in part of that weight.", "The remaining notes are on the crystal's structure and ground state.", "r²SCAN can give a metal moments that are too large, or that the real one lacks, and can choose the wrong order.", "r²SCAN's large moments on V made several metals' volumes over 5% too large in our tests."], "caution": "The crystal's structure or ground state is in some doubt; see the notes after the results.", "values": {"filled_shells": {"V 3d": {"electrons_per_atom": 4.0, "centre_eV": -1.51, "lower_mark_eV": -3.7, "upper_mark_eV": -0.4}, "Al 3p": {"electrons_per_atom": 2.3, "centre_eV": -3.5, "lower_mark_eV": -7.4, "upper_mark_eV": -0.9}}, "states_at_the_fermi_level_per_eV_per_atom": 0.23, "mean_states_per_eV_per_atom_in_ranges_from_the_fermi_level": {"−1.5 to 0 eV": 0.78, "−0.3 to 0 eV": 0.45, "0 to 0.3 eV": 0.21, "0 to 1.5 eV": 0.52}, "shares_at_the_fermi_level_percent": {"V 3d": 65, "Al 3p": 25, "the rest": 10}, "states_at_the_fermi_level_per_eV_per_atom_of_its_element": {"V 3d": 0.39, "Al 3p": 0.093}}, "structure": {"cell": {"a": 12.947, "b": 13.142, "c": 9.233}, "sites": [["V", "4a", 0, 0, 0], ["V", "4a", 0, 0, 0.3016], ["V", "8c", 0, 0.168, 0.4828], ["V", "8d", 0.1766, 0, 0.83], ["V", "16e", 0.1808, 0.1741, 0.6452], ["Al", "8c", 0, 0.1063, 0.7574], ["Al", "8c", 0, 0.1927, 0.1894], ["Al", "8d", 0.1119, 0, 0.5408], ["Al", "8d", 0.179, 0, 0.1297], ["Al", "16e", 0.1325, 0.1715, 0.9653], ["Al", "16e", 0.1715, 0.1488, 0.336]], "relaxed_in": "r²SCAN", "starting_structure": "a calculated one from the Materials Project"}, "ground_state": {"method": "r²SCAN", "program": "our DFT code", "energy_above_hull_meV_per_atom": 44, "magnetic_order": "antiferromagnetic"}, "notes_on_the_results": {"notes": ["Within 1.5 eV of the Fermi level the density of states, per eV and atom and averaged over about 0.1 eV, is highest (1.10) at −0.70 eV. It stays above half of that from −2.78 to −0.18 eV, which reaches beyond those 1.5 eV. Within 1.5 eV of the Fermi level it is lowest (0.20) at +0.35 eV.", "The remaining notes are on the crystal's structure and ground state.", "The crystal's relaxation began in space group I-43m with 26 atoms in the primitive cell, and didn't keep that symmetry.", "Learned potentials relaxed some other structures of this formula and put them higher, and DFT didn't calculate them, so one may still be lower.", "A non-collinear magnetic order, of which none was calculated, is likely to be lower."]}, "run_times": {"this_property": ["Our DFT code, r²SCAN single point with density of states (52 atoms, 75 k-points, 405-point k-mesh for the density of states, spin-polarised): 25 min on 16 vCPUs (Intel Xeon)."]}}